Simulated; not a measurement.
{"formula": "La3Al4Ge6", "space_group": "P-3m1", "property": "surface energy and work function", "of": {"face": "(1 0 -1 3)", "termination": "Al, with Al at 0.45 Å and LaGe2 at 0.76 Å beneath it as cut"}, "method": {"name": "r²SCAN on a slab", "program": "dft", "known_error": "In our r²SCAN tests, work functions were 0.2 eV too low on average and up to 0.7 (37 faces of 16 crystals), and five elements' mean surface energies within 21% of measurement; compounds' are untested."}, "notes": ["The surface stress is rough: in our test on one face of a metal, it went from 0.8 to 1.9 N/m with the mesh and the thickness.", "The cut breaks 10.7 La–Ge (3.14 to 3.39 Å), 8.6 La–Al (3.57 to 3.63 Å), 4.3 Al–Ge (2.57 Å) and 1.1 Ge–Ge (2.51 Å) bonds per nm², besides 2.1 Al–Al (3.13 Å) contacts, for the two new faces together.", "The slab is bare and stoichiometric. A learned potential (PET-OMat) chose its cut and starting positions, from which r²SCAN relaxed it. A reconstruction may have been missed, and no other thickness was tried."], "structure": {"cell": {"a": 4.308, "c": 18.486}, "sites": [["La", "1a", 0, 0, 0], ["La", "2c", 0, 0, 0.3844], ["Al", "2d", "1/3", "2/3", 0.1385], ["Al", "2d", "1/3", "2/3", 0.7585], ["Ge", "2d", "1/3", "2/3", 0.2776], ["Ge", "2d", "1/3", "2/3", 0.5087], ["Ge", "2d", "1/3", "2/3", 0.8964]], "relaxed_in": "r²SCAN", "starting_structure": "a guess, made by putting other elements into another crystal's structure, and relaxing or resizing it with learned potentials", "slab": {"atoms": 52, "thickness_A": 12.8, "surface_cell": {"a": 4.31, "b": 21.72, "gamma": 84.3}}}, "values": {"surface_energy_J_per_m2": 0.67, "work_function_eV": 3.38, "tensile_surface_stress_averaged_over_directions_N_per_m": 0.5, "outer_atoms_move_out_from_slab_middle_A": {"Al": -0.58}}, "ground_state": {"method": "r²SCAN", "program": "dft", "energy_above_hull_meV_per_atom": 3, "magnetic_order": "none"}, "run_times": {"this_property": ["The learned potential PET-OMat, first guess at the structure, which DFT may not use (13 atoms): 9 s on 4 vCPUs (Intel Xeon).", "The learned potential PET-OMat, screening and relaxations of candidate slabs, 3 runs (at most 112 atoms): from 26 s (1 face) to 5.5 min (15 faces) on 16 vCPUs (AMD EPYC), summing to 7.5 min.", "r²SCAN relaxation in a fixed cell, 5 runs (cell with vacuum): from 8 s (13 atoms, 81 k-points, 4 steps) to 4.0 min (78 atoms, 10 k-points, 7 steps) on 16 vCPUs, summing to 9.0 min.", "r²SCAN single point, 8 runs: from 7 s (13 atoms, 676 k-points) to 4.2 min (26 atoms, 378 k-points) on 16 vCPUs, summing to 13 min.", "r²SCAN single point (13 atoms, 169 k-points, cell with vacuum): 38 s on 4 vCPUs (Intel Xeon).", "Together these used 7.9 vCPU-hours.", "These runs were for 5 cuts of its faces together."]}}